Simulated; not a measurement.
{"subject": "Diffusion of one Ga adatom on monolayer 1T-PtSe₂", "series": ["Adatoms on monolayer 1T-PtSe₂, in which the adatom changes", "Ga adatoms on free-standing monolayers, in which the monolayer changes"], "substrate": "The cell has Pt₁₆Se₃₂ and one adatom, in 14.74 × 14.74 Å at 60°, and is 18.2 Å high. The sheet is free-standing, with no atom held, and its unstrained r²SCAN+rVV10 lattice constant is 3.684 Å. The clean slab was relaxed in each semilocal method, also from one random shake, which found nothing lower by over 0.02 eV.", "method": {"r²SCAN+rVV10": "Plane-wave PAW in the DFT code, with a cutoff of 570 eV (the middle of a smooth one), 2 × 2 k-points centred on Γ, Gaussian smearing of 0.01 eV extrapolated to zero, and a dipole correction. Spin is collinear, with a free moment. Each site and saddle is converged to 0.03 eV/Å on DFT's own forces, and each saddle's DFT curvature along its path is negative or nearly zero, unless a doubt says otherwise. Forces had an SCF tolerance of 1e-6 eV an atom, which is looser than the default. Each energy had the default, and the program's search for lower electronic states.", "rev-vdW-DF2": "Converged in the same way at its own lattice constant (+0.9%), with a cutoff of 420 eV. Its points began at r²SCAN+rVV10's, and it had no search of its own for other sites or paths.", "PBEsol": "Converged in the same way at its own lattice constant (+0.4%), with a cutoff of 420 eV. Its points began at r²SCAN+rVV10's, and it had no search of its own for other sites or paths.", "HSE06+D3(BJ)": "Single points on r²SCAN+rVV10's structures, at 420 eV, with the search for lower electronic states. D3 has its published weights, under which its coefficients can jump along a path, so the barriers are HSE06's without it. Only each route's highest saddle was repeated.", "search": "The learned potential PET-MAD-S v1.6.0, corrected to this case's 37 r²SCAN+rVV10 points, proposed the structures. From 8 unlike places it found 2 sites and traced 2 paths between sites. Exchange with the surface's atoms isn't covered. Every energy here is DFT's, but which sites a saddle joins, and the stability of each point in other directions, rest on that corrected potential.", "left_out": "The energies have no zero-point or thermal part, and no spin–orbit coupling. The cell is neutral, and the surface has no defects but those named."}, "known_errors": ["Against 87 measured barriers on flat faces, mostly of metals, r²SCAN+rVV10's median error is 26% (0.08 eV), more often too high than too low, which misses our mark of 20%. Between cases that share an adatom or a substrate and differ by over 0.1 eV, it has the right order in 169 of 186 pairs, with a mean error of 47% of the mean difference. The measurements have errors too, and those of different laboratories sometimes differ severalfold. Only 9 of them aren't on metals (Ge(001), Si(001), TiO2(110), graphene), and there the median error is 31% (0.09 eV), or 26% in PBEsol.", "Against 26 measured adsorption energies of metal atoms, nearly all on metals, r²SCAN+rVV10's median error is 26% (0.53 eV; always guessing the measured median gives 15%), and it binds too strongly in 21. That misses our mark of 10%.", "A harder search from other starts, begun on another potential, was made for 10 random cases of this sort. It changed 1 of 8 barriers by over 0.03 eV (+0.03 eV), and 1 more had a value in only one of the searches. Rearranged structures are only met by chance, and it met one over 0.1 eV below the usual search's lowest in none of those cases. In one its lowest site was 0.4 eV (15%) higher.", "In 5 random cases on sheets, a wider cell changed barriers by a mean of 0.01 eV (2% of their mean size) and at most 0.02 eV, and adsorption energies by a mean of 0.03 eV (1% of their mean size) and at most 0.08 eV. In 1 case the larger cell gave no barrier."], "meanings": "An adsorption energy is from the clean slab and the free atom, and is negative where the atom binds. A barrier for hopping is the highest saddle on the lowest route that was found from the adatom's lowest site to a copy of it, less that site's energy. A structure counts as rearranged, and not as a site, if an atom of the slab has left its place, or if the adatom lies over 2 Å below where it would touch the slab from above (by covalent radii).", "doubts": ["Some of these results are doubtful; see the notes after them."], "energies_eV": {"barrier for hopping, in the easiest direction": {"r²SCAN+rVV10": 0.234, "rev-vdW-DF2": 0.201, "PBEsol": 0.286, "HSE06": 0.156}, "adsorption energy": {"r²SCAN+rVV10": -1.84, "rev-vdW-DF2": -1.865, "PBEsol": -2.029, "HSE06+D3(BJ)": -1.791}}, "agreement_between_methods": ["The barrier for hopping spans 0.130 eV among these 4 methods, or 59% of their mean size.", "The adsorption energy spans 0.238 eV among these 4 methods, or 13% of their mean size.", "They agree on the sign of each energy that more than one of them gives."], "rates_per_second": {"about": "At 25, 100, 250 and 400 °C, for crossing one copy of that saddle from the site that its barrier counts from, by transition-state theory with no tunnelling or recrossing. Every method takes r²SCAN+rVV10's prefactors, which treat the adatom alone, on a held slab, as a quantum harmonic oscillator. The prefactors haven't been checked against measurements, and an error of 0.1 eV in a barrier changes a rate 49-fold at 25 °C and 5.6-fold at 400 °C.", "hopping, in the easiest direction": {"prefactor": "2.5e12, 2.5e12, 2.5e12, 2.5e12 (from vibrations of 2.2, 2.2 and 3.2 THz at the site, and 2.1 and 3.1 THz across the saddle)", "note": "The barrier is under 3 kT from 400 °C in HSE06. The motion is then no longer by separate hops, and the rate is only a scale.", "r²SCAN+rVV10": "2.8e8, 1.7e9, 1.4e10, 4.4e10", "rev-vdW-DF2": "1.0e9, 4.8e9, 2.9e10, 7.8e10", "PBEsol": "3.7e7, 3.4e8, 4.4e9, 1.8e10", "HSE06": "5.8e9, 2.0e10, 7.9e10, 1.7e11", "fastest_over_slowest": "1.6e2, 57, 18, 9.4"}}, "routes_in_r²SCAN+rVV10": {"barrier for hopping, in the easiest direction": "Routes of this height span the whole plane. On the corrected potential one of them has 2 moves, of 2.1 and 2.1 Å, and advances by (1.8, -3.2) Å."}, "sites_and_saddles_in_r²SCAN+rVV10": {"lowest site": {"place": "the site above Pt", "nearest_neighbours_A": "3 Se at 2.78, 1 Pt at 3.11", "height_over_the_clean_slab's_outermost_atom_A": 1.82, "most_displaced_atom_of_the_slab": "Se, by 0.06 Å", "adatom's_Bader_charge_e": 0.56, "adatom's_Hirshfeld_moment_muB": 0.0, "atoms_around_the_adatom_A": "Ga 0.00 0.00 0.00; Se -1.86 1.07 -1.77; Se 0.00 -2.15 -1.77; Se 1.86 1.07 -1.77; Pt 0.00 0.00 -3.11; Se -3.70 -2.14 -1.82; Se 0.00 4.27 -1.82; Se 3.70 -2.14 -1.82"}, "saddle of the hop": {"energy_over_the_lowest_site_eV": 0.234, "place": "0.6 Å from the site above a chalcogen of the lower plane", "nearest_neighbours_A": "2 Se at 2.76", "height_over_the_clean_slab's_outermost_atom_A": 2.05, "most_displaced_atom_of_the_slab": "Se, by 0.06 Å", "adatom's_Bader_charge_e": 0.53, "adatom's_Hirshfeld_moment_muB": 0.09, "cell's_moment_muB": 0.5, "highest_filled_and_lowest_empty_level_at_the_sampled_k_points_from_the_vacuum_eV": {"HSE06+D3(BJ)": [-4.2, -4.05]}, "adatom's_rough_share_of_the_motion_along_the_path": 0.95, "atoms_around_the_adatom_A": "Ga 0.00 0.00 0.00; Se 1.83 -0.39 -2.03; Se -1.83 -0.39 -2.03; Se 0.00 2.72 -2.02; Pt 0.00 -1.48 -3.36; Se 0.00 -3.61 -2.03"}, "other site 1": {"energy_over_the_lowest_site_eV": 0.21, "place": "the site above a chalcogen of the lower plane", "nearest_neighbours_A": "3 Se at 2.88", "height_over_the_clean_slab's_outermost_atom_A": 2.02, "most_displaced_atom_of_the_slab": "Se, by 0.08 Å", "adatom's_Bader_charge_e": 0.53, "adatom's_Hirshfeld_moment_muB": 0.09, "cell's_moment_muB": 0.5, "atoms_around_the_adatom_A": "Ga 0.00 0.00 0.00; Se -1.81 -1.05 -1.97; Se -0.03 2.08 -1.99; Se 1.78 -1.07 -1.99; Pt 1.81 1.05 -3.33; Pt -1.87 1.05 -3.34; Pt -0.03 -2.15 -3.34"}}, "clean_surface": {"band_edges_on_a_Γ_centred_3x3_mesh_from_the_vacuum_eV": {"r²SCAN+rVV10": [-5.95, -4.36], "HSE06+D3(BJ)": [-6.08, -4.12]}, "the_same_at_the_k_points_of_the_adatom's_runs,_which_can_miss_the_edges": {"r²SCAN+rVV10": [-5.95, -4.35], "HSE06+D3(BJ)": [-6.08, -4.12]}}, "free_atom": {"moment_muB": {"r²SCAN+rVV10": 1.0, "rev-vdW-DF2": 1.0, "PBEsol": 1.0, "HSE06+D3(BJ)": 1.0}}, "notes_on_the_results": {"doubts": ["In r²SCAN+rVV10 the lowest site, saddle of the hop and other site 1 have partly filled or nearly touching levels, so the energy and moment there may depend on the cell and the k-mesh, and no polaron was sought.", "For the lowest site, the program warned in HSE06+D3(BJ) that D3's coefficients switch near this geometry, which affects the adsorption energy.", "For the saddle of the hop, the program warned in HSE06+D3(BJ) that the gap may close between the k-points.", "In HSE06+D3(BJ) the lowest site has partly filled or nearly touching levels, so the energy and moment there may depend on the cell and the k-mesh, and no polaron was sought."]}, "run_times": ["r²SCAN+rVV10 scan of a sheet's lattice constant in the DFT code (3 atoms): 21 s on 8 vCPUs (AMD EPYC).", "r²SCAN+rVV10 relaxation of a clean slab (48 atoms): 189 s on 16 vCPUs (AMD EPYC).", "search for sites and paths on the learned potential PET-MAD-S v1.6.0 (49 atoms): 69 s on 8 vCPUs (AMD EPYC).", "r²SCAN+rVV10 single points that steer the search in the DFT code, 5 runs (49 atoms): 10 to 18 s each on one H100.", "search for sites and paths on the learned potential PET-MAD-S v1.6.0, corrected to the DFT points so far, 2 runs (49 atoms): 118 to 149 s each on 8 vCPUs (AMD EPYC).", "r²SCAN+rVV10 points that settle a minimum, and its search for lower states, in the DFT code, 2 runs (49 atoms): 53 to 91 s each on one H100.", "r²SCAN+rVV10 points that settle a saddle, and its search for lower states, in the DFT code (49 atoms): 69 s on one H100.", "r²SCAN+rVV10 single point of a clean slab, with the search for lower states, in the DFT code (48 atoms): 529 s on 16 vCPUs (Intel Xeon).", "r²SCAN+rVV10 states of a free atom in the DFT code (1 atoms): 394 s on 8 vCPUs (Intel Xeon).", "r²SCAN+rVV10 single point of a clean slab, for its band edges, in the DFT code (48 atoms): 19 s on 32 vCPUs (Intel Xeon).", "r²SCAN+rVV10 single points for the adatom's vibrations in the DFT code, 2 runs (49 atoms): 19 to 30 s each on one H100.", "rev-vdW-DF2 scan of a sheet's lattice constant in the DFT code (3 atoms): 20 s on 8 vCPUs (AMD EPYC).", "rev-vdW-DF2 relaxation of a clean slab, 2 runs (48 atoms): 35 to 145 s each on 16 vCPUs (Intel Xeon, Intel Xeon Platinum 8488C).", "rev-vdW-DF2 single point of a clean slab, with the search for lower states, in the DFT code (48 atoms): 95 s on 16 vCPUs (Intel Xeon).", "rev-vdW-DF2 states of a free atom in the DFT code (1 atoms): 117 s on 8 vCPUs (AMD EPYC).", "rev-vdW-DF2 points that settle a minimum, and its search for lower states, in the DFT code, 2 runs (49 atoms): 24 to 29 s each on one H100.", "rev-vdW-DF2 points that settle a saddle, and its search for lower states, in the DFT code (49 atoms): 52 s on one H100.", "PBEsol scan of a sheet's lattice constant in the DFT code (3 atoms): 13 s on 8 vCPUs (AMD EPYC).", "PBEsol relaxation of a clean slab, 2 runs (48 atoms): 21 to 378 s each on 16 vCPUs (AMD EPYC, Intel Xeon).", "PBEsol single point of a clean slab, with the search for lower states, in the DFT code (48 atoms): 104 s on 16 vCPUs (Intel Xeon).", "PBEsol states of a free atom in the DFT code (1 atoms): 41 s on 8 vCPUs (AMD EPYC).", "PBEsol points that settle a minimum, and its search for lower states, in the DFT code, 2 runs (49 atoms): 23 to 38 s each on one H100.", "PBEsol points that settle a saddle, and its search for lower states, in the DFT code (49 atoms): 46 s on one H100.", "HSE06+D3(BJ) single point of a clean slab, with the search for lower states, in the DFT code (48 atoms): 36 s on one H100.", "HSE06+D3(BJ) states of a free atom in the DFT code (1 atoms): 130 s on 8 vCPUs (Intel Xeon).", "HSE06+D3(BJ) single point of a clean slab, for its band edges, in the DFT code (48 atoms): 9 s on one H100.", "HSE06+D3(BJ) single points, with the search for lower states, in the DFT code (49 atoms): 111 s on one H100."]}